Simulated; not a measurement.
{"formula": "In6Se7", "space_group": "P2_1/m", "property": "point defect", "of": {"defect": "O on Se's site", "site": ["Se", "2e", 0.1637, 0.25, 0.4938]}, "method": {"name": "HSE06 supercell at one k-point, with the atoms held where r²SCAN+rVV10 left them after a search in PBEsol, and corrected for its size", "program": "VASP 6.6.1, with our DFT code for the band gap and the permittivities, and pydefect 0.10.1 for the correction", "known_error": "This sort of defect wasn't checked systematically, but donors' levels deeper than 0.1 eV were 0.3 eV from measured ones on average, and anion vacancies' 0.5 eV; those tests had no host whose gap r²SCAN closes."}, "notes": ["VASP then ran HSE06 on one of the defect's structures and on the perfect cell, with the atoms held. Those are the states that were stable in r²SCAN or might become so, and the hybrid hasn't tested any other charge. The valence-band top is the perfect cell's highest level, moved by r²SCAN's step from its k-point to the true top, and the gap of 0.3 eV is HSE06's by our DFT code.", "An electron that might trap itself beside it wasn't sought. Only the nearest neighbours are listed, so longer bonds may be left out."], "caution": "Some of these results are doubtful; see the notes after them.", "values": {"host_band_gap_eV": 0.31, "stable_charges": [0], "transition_levels": []}, "structure": {"cell": {"a": 9.465, "b": 4.065, "c": 17.705, "beta": 100.79}, "sites": [["In", "2e", 0.0172, 0.25, 0.1048], ["In", "2e", 0.0679, 0.25, 0.6253], ["In", "2e", 0.328, 0.25, 0.967], ["In", "2e", 0.4709, 0.25, 0.7725], ["In", "2e", 0.6471, 0.25, 0.4529], ["In", "2e", 0.8187, 0.25, 0.6873], ["Se", "2e", 0.1218, 0.25, 0.8412], ["Se", "2e", 0.1637, 0.25, 0.4938], ["Se", "2e", 0.2429, 0.25, 0.2262], ["Se", "2e", 0.5307, 0.25, 0.0933], ["Se", "2e", 0.5559, 0.25, 0.5926], ["Se", "2e", 0.7539, 0.25, 0.3192], ["Se", "2e", 0.8303, 0.25, 0.9674]], "relaxed_in": "r²SCAN+rVV10", "starting_structure": "a calculated one from the Materials Project"}, "ground_state": {"method": "r²SCAN+rVV10", "program": "our DFT code", "energy_above_hull_meV_per_atom": 16, "magnetic_order": "none"}, "notes_on_the_results": {"notes": ["Charges from +2 to −2 were calculated, in a supercell of 78 atoms whose images lie 9.5 Å apart. There, at one mean-value k-point, away from Γ, VASP relaxed 17 defect structures with PBEsol, and then, with r²SCAN+rVV10, the best at each charge that the defect held. A relaxation stops, often at its first step in the second functional, once it is predicted to gain under 4 meV more in the first or 8 meV in the second, and that gain is counted. One that runs out of steps may have up to 50 meV left. The size correction (after Kumagai and Oba) uses a static permittivity of 24 to 55 by axis, from our DFT code's perturbation theory with r²SCAN. That functional gives this crystal a direct gap of only 0.06 eV, so the permittivity is a rough one, from a coarse k-mesh that avoids the points of high symmetry. Of three sites it is on the one that is lowest at a charge of 0, by 0.12 and 0.17 eV in PBEsol. Its other charges were started only there, and on another site its levels may differ. Of the seven sites that Se has, only three were calculated.", "The defect is neutral at every Fermi level, with no level found in the gap. No positive state was found to be stable in the gap. No negative state was found to be stable in the gap.", "Counting from the valence-band top, the study from r²SCAN+rVV10's energies, in the same gap, has no level in the gap.", "At a charge of 0, it has 3 In at 2.14 to 2.20 Å, where Se had 3 In at 2.65 to 2.76 Å, and lies 0.6 Å off the site.", "In r²SCAN+rVV10 the crystal's bands meet or nearly do, so its step to the valence-band top is rough.", "The remaining notes are on the crystal's structure and ground state.", "The ground state's bands, in r²SCAN+rVV10, touch or overlap only slightly, and that functional can close a real gap."]}, "run_times": {"this_property": ["Our DFT code, r²SCAN single point (26 atoms, 16 k-points): 12 s on 4 vCPUs (AMD EPYC 9R05).", "Our DFT code, r²SCAN single point (26 atoms, 60 k-points): 17 s on 16 vCPUs (AMD EPYC).", "Our DFT code, r²SCAN single point with band energies, 4 runs (26 atoms): from 14 s (36 k-points, bands at 22 k-points) to 46 s (36 k-points, bands at 113 k-points) on 16 vCPUs (AMD EPYC), summing to 98 s.", "Our DFT code, HSE06 single point with band energies, 2 runs (26 atoms, 18 k-points): 5.1 min (bands at 5 k-points) and 6.7 min (bands at 2 k-points) on 32 vCPUs (AMD EPYC).", "Our DFT code, r²SCAN DFPT permittivity and Born charges with their ground state (26 atoms, 18 k-points): 13 min on 16 vCPUs (AMD EPYC).", "Our DFT code, r²SCAN DFPT Γ-point phonons with their ground state (26 atoms, 18 k-points): 97 min on 16 vCPUs (AMD EPYC).", "pydefect, finite-size charge corrections, 14 runs: 2 to 3 s each on 4 vCPUs (AMD EPYC), summing to 36 s.", "Its runs, timed or not, include those on the perfect crystal, and the semilocal search for the defect's structures."]}}